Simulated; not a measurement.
{"material": "amorphous SiO₂/largely crystalline HfO₂ with an oxide layer of 50% Ba and 50% In", "family": "dipole layers between amorphous silica and largely crystalline hafnia", "design": {"dopant": "In", "codopant": "Ba", "share": 50}, "added_cations_1e14_per_cm2": {"Ba": 3.63, "In": 3.63}, "method": "Learned potentials made this structure. NEP89 quenched the two films, and PET-MAD relaxed them, and then, with every mass set to 25 u, melted the middle of the stack at 5000 K, held it at 3200 K for 4.5 ps, cooled it to 1400 K in 9 ps and then to 100 K, and relaxed it. r²SCAN at 500 eV (PAW, Γ point, dipole correction) then relaxed it for up to 12 steps, towards 0.12 eV/Å. Atoms tagged 0 stayed where the potentials put them, and those tagged 2 moved as one body. The undoped stacks' and crystalline oxides' values were calculated beforehand in the DFT code, with the same PAW files. A threshold shift is the vacuum step of a blank, which is the same stack with a layer of HfO₂, less this stack's.", "check_against_measurements": "This method missed its check: for six elements, differences between mean shifts were 0.32 V off, where 0.25 was allowed and predicting no change gives 0.44. That supports a large change's direction, and not its size. The other quantities are unchecked. No measured shift was compared for Ba. No measured shift was compared for In.", "limits": "There is no silicon channel, gate metal or fixed charge, and the layer was put at the interface by hand. The potentials have no explicit long-range electrostatics. PET-MAD's energies favour large dipoles more than r²SCAN's do, so it probably exaggerates differences between layers. The slab's free faces can set its gap. The melt's height is fixed by an assumed volume for each oxide, which the added thickness mostly repeats.", "note": "This is one small glass. Its step scatters from glass to glass by 0.6 to 1.2 V, depending on the layer, so only the mean of many is a prediction. A state's shares are as the DFT code divides it among the atoms, and another division would give other shares.", "zero_of_the_shifts": "The blank only adds HfO₂ to HfO₂, which should shift nothing, yet its vacuum step lies 0.26 ± 0.05 V from that of the stack with no layer, for an unknown cause. So the zero of these shifts is unsure by about that much, and those from the blank were mostly more negative than the measured ones.", "threshold_shift_of_all_cells_V": {"mean": -0.942, "standard_error": 0.076, "cells": 127, "mean_from_the_stack_with_no_layer": -0.672}, "r2SCAN": {"vacuum_step_hafnia_less_silica_eV": -0.369, "slab_gap_eV": 3.155, "highest_filled_state_shares": {"O": 0.96, "Si": 0.0, "Hf": 0.04, "Ba": 0.0, "In": 0.0}, "lowest_empty_state_shares": {"O": 0.57, "Si": 0.03, "Hf": 0.12, "Ba": 0.05, "In": 0.23}, "threshold_shift_V": -0.86, "largest_force_left_eV_per_angstrom": 0.112, "dopants": {"Ba": {"effective_coordination_number": 5.42, "oxygen_bond_angstrom": 2.693, "share_of_its_oxygens_on_Si": 0.48, "share_of_its_oxygens_on_Hf": 0.57}, "In": {"effective_coordination_number": 4.1, "oxygen_bond_angstrom": 2.086, "share_of_its_oxygens_on_Si": 0.47, "share_of_its_oxygens_on_Hf": 0.59}}, "Si_O_Si_bridges": 43, "oxygens_on_one_Si": 10, "O_O_bonds": 0}, "structure_from_the_learned_potentials": {"cell_angstrom": [10.5, 10.5, 30.0], "elements": "O Si O O Si Si O O O O O Si O Si O Si O O Si O O O O Si Si O Si O Si O Si O O O Si Si O O Si O O O Si O Si O Si Si Si O O O Si Si O O O Si O O O O O O O Si O O O O O O O O O Hf Hf O O O O O O O O Hf O O O O O O O Hf O O O O O O Hf Hf O O O O Hf O Hf Hf O O O Hf Hf O O O O Hf O O O Hf O Hf O O O Hf Hf Hf O Hf O Hf O Hf Hf Hf Hf O O Hf O O O O Ba O In O In Ba O In O Ba Ba In O O", "tags": "100000110010011000101101101111001010101110010001001100001110001000001010212211122222122112221212211112211111122111121221112122222222221111221111111111111111111111", "positions_angstrom": [[8.295, 9.525, 9.916], [5.124, 1.172, 6.51], [5.323, 3.706, 8.848], [8.865, 1.651, 6.213], [7.66, 2.62, 6.732], [10.136, 1.412, 7.183], [10.362, 4.947, 15.344], [3.889, 0.367, 10.684], [8.237, 4.099, 6.48], [4.528, 6.225, 8.854], [8.342, 1.013, 13.038], [8.641, 9.618, 8.34], [7.549, 8.554, 5.488], [5.757, 4.954, 14.831], [2.336, 3.351, 12.771], [0.167, 6.698, 8.874], [8.772, 8.165, 7.638], [3.753, 8.69, 9.315], [2.886, 10.005, 9.721], [9.89, 0.076, 8.062], [9.51, 4.22, 10.318], [5.053, 1.359, 12.875], [0.75, 8.021, 8.078], [9.617, 7.311, 11.774], [1.182, 9.636, 12.243], [2.434, 0.303, 8.374], [7.189, 8.787, 10.827], [8.079, 7.926, 11.89], [2.184, 4.087, 11.293], [3.462, 4.35, 10.324], [5.025, 7.752, 8.899], [9.002, 6.321, 5.67], [6.112, 1.744, 10.575], [10.246, 2.674, 8.212], [9.626, 1.544, 12.287], [6.013, 2.256, 9.045], [0.431, 0.573, 12.681], [3.163, 4.462, 7.451], [10.301, 2.882, 9.826], [1.557, 5.519, 11.755], [6.196, 9.783, 11.661], [3.552, 1.296, 6.13], [1.809, 5.321, 7.149], [2.452, 9.459, 13.17], [9.44, 5.14, 6.698], [1.423, 5.681, 8.702], [2.34, 0.419, 6.764], [8.985, 4.368, 11.849], [8.935, 7.883, 6.03], [7.305, 10.165, 7.616], [1.585, 9.659, 10.646], [9.806, 3.198, 12.744], [4.047, 4.688, 8.843], [1.264, 8.144, 6.529], [5.156, 1.198, 8.148], [0.493, 4.634, 6.428], [6.216, 7.831, 9.987], [5.276, 0.629, 11.454], [9.624, 1.637, 10.649], [9.471, 5.82, 8.176], [0.996, 1.225, 6.358], [10.416, 8.448, 5.625], [9.479, 5.836, 12.474], [2.024, 6.709, 6.282], [6.22, 2.295, 6.02], [6.49, 9.203, 6.567], [7.465, 2.416, 8.336], [5.609, 8.139, 7.423], [10.111, 7.202, 10.27], [2.268, 9.375, 6.242], [1.314, 3.067, 10.338], [5.518, 10.246, 5.833], [4.455, 5.031, 24.462], [2.628, 10.44, 16.766], [6.939, 10.28, 22.694], [8.414, 3.28, 24.081], [1.409, 6.667, 19.68], [5.456, 8.574, 20.873], [2.437, 2.612, 16.658], [1.689, 3.277, 22.695], [4.457, 8.529, 24.458], [6.936, 3.281, 22.698], [9.662, 3.288, 22.494], [4.457, 1.53, 24.459], [5.654, 4.935, 20.848], [5.824, 5.031, 22.988], [4.414, 10.282, 22.501], [2.11, 6.324, 14.984], [5.782, 6.379, 18.729], [1.689, 6.777, 22.697], [2.015, 1.525, 24.509], [9.709, 1.532, 24.447], [3.008, 0.081, 19.407], [0.576, 5.027, 22.98], [2.378, 2.712, 19.656], [7.269, 8.531, 24.509], [2.014, 5.024, 24.51], [5.328, 1.7, 20.81], [4.852, 4.817, 13.475], [8.402, 3.93, 19.935], [6.409, 6.848, 16.872], [0.579, 8.526, 22.978], [4.411, 6.782, 22.503], [3.192, 7.795, 19.189], [8.511, 9.794, 19.364], [0.445, 10.284, 18.486], [10.177, 10.103, 20.351], [4.762, 8.137, 16.436], [3.751, 9.212, 17.753], [0.579, 1.526, 22.977], [7.27, 1.529, 24.508], [7.781, 8.221, 17.011], [1.86, 5.663, 17.825], [1.772, 1.424, 18.201], [4.689, 6.744, 20.322], [2.015, 8.528, 24.509], [0.061, 7.329, 18.259], [6.938, 6.78, 22.699], [1.692, 10.277, 22.692], [3.946, 3.549, 20.469], [0.526, 5.116, 20.684], [7.098, 2.464, 18.002], [9.708, 5.032, 24.454], [10.216, 3.348, 20.137], [9.709, 8.528, 24.449], [8.415, 6.778, 24.082], [4.409, 3.285, 22.503], [9.662, 6.781, 22.493], [7.267, 5.03, 24.512], [3.16, 3.276, 24.087], [8.415, 10.278, 24.079], [5.826, 1.529, 22.987], [9.665, 10.28, 22.493], [3.162, 10.276, 24.085], [0.221, 1.47, 20.864], [9.585, 9.034, 17.465], [4.762, 3.689, 18.669], [4.651, 10.416, 20.409], [3.161, 6.776, 24.087], [5.827, 8.53, 22.986], [6.785, 4.261, 18.858], [10.343, 8.243, 15.788], [5.428, 10.117, 18.495], [0.655, 6.459, 16.336], [4.837, 5.189, 16.166], [0.056, 2.592, 18.325], [6.537, 6.408, 14.832], [7.544, 5.162, 17.277], [3.982, 7.445, 13.867], [8.687, 0.193, 16.57], [6.051, 3.163, 12.835], [7.417, 4.222, 11.84], [7.278, 0.48, 18.116], [2.781, 1.287, 14.411], [3.098, 5.45, 20.348], [3.337, 4.324, 17.289], [0.04, 8.425, 12.519], [8.272, 9.309, 14.368], [8.841, 2.983, 16.125], [1.148, 4.916, 13.707], [0.656, 8.414, 20.784], [6.644, 3.586, 14.807]]}, "structure_after_r2SCAN": {"cell_angstrom": [10.5, 10.5, 30.0], "elements": "O Si O O Si Si O O O O O Si O Si O Si O O Si O O O O Si Si O Si O Si O Si O O O Si Si O O Si O O O Si O Si O Si Si Si O O O Si Si O O O Si O O O O O O O Si O O O O O O O O O Hf Hf O O O O O O O O Hf O O O O O O O Hf O O O O O O Hf Hf O O O O Hf O Hf Hf O O O Hf Hf O O O O Hf O O O Hf O Hf O O O Hf Hf Hf O Hf O Hf O Hf Hf Hf Hf O O Hf O O O O Ba O In O In Ba O In O Ba Ba In O O", "tags": "100000110010011000101101101111001010101110010001001100001110001000001010212211122222122112221212211112211111122111121221112122222222221111221111111111111111111111", "positions_angstrom": [[8.298, 9.544, 9.914], [5.124, 1.172, 6.51], [5.323, 3.706, 8.848], [8.865, 1.651, 6.213], [7.66, 2.62, 6.732], [10.136, 1.412, 7.183], [10.533, 5.13, 15.294], [3.904, 0.373, 10.684], [8.237, 4.099, 6.48], [4.528, 6.225, 8.854], [8.189, 1.285, 12.986], [8.641, 9.618, 8.34], [7.549, 8.554, 5.488], [5.945, 4.993, 14.72], [2.388, 3.383, 12.754], [0.167, 6.698, 8.874], [8.772, 8.165, 7.638], [3.753, 8.69, 9.315], [2.891, 10.017, 9.73], [9.89, 0.076, 8.062], [9.65, 4.28, 10.302], [5.13, 1.317, 12.894], [0.75, 8.021, 8.078], [9.63, 7.338, 11.764], [1.161, 9.683, 12.248], [2.434, 0.303, 8.374], [7.198, 8.786, 10.817], [8.092, 7.95, 11.884], [2.195, 4.056, 11.263], [3.457, 4.342, 10.298], [5.025, 7.752, 8.899], [9.002, 6.321, 5.67], [6.14, 1.718, 10.556], [10.246, 2.674, 8.212], [9.578, 1.638, 12.273], [6.013, 2.256, 9.045], [0.272, 0.552, 12.701], [3.163, 4.462, 7.451], [10.341, 2.89, 9.821], [1.535, 5.484, 11.677], [6.201, 9.772, 11.643], [3.552, 1.296, 6.13], [1.809, 5.321, 7.149], [2.447, 9.546, 13.155], [9.44, 5.14, 6.698], [1.423, 5.681, 8.702], [2.34, 0.419, 6.764], [9.084, 4.415, 11.823], [8.935, 7.883, 6.03], [7.305, 10.165, 7.616], [1.574, 9.718, 10.648], [9.9, 3.244, 12.722], [4.047, 4.688, 8.843], [1.264, 8.144, 6.529], [5.156, 1.198, 8.148], [0.493, 4.634, 6.428], [6.236, 7.831, 9.965], [5.294, 0.634, 11.453], [9.59, 1.687, 10.638], [9.471, 5.82, 8.176], [0.996, 1.225, 6.358], [10.416, 8.448, 5.625], [9.518, 5.879, 12.465], [2.024, 6.709, 6.282], [6.22, 2.295, 6.02], [6.49, 9.203, 6.567], [7.465, 2.416, 8.336], [5.609, 8.139, 7.423], [10.097, 7.237, 10.249], [2.268, 9.375, 6.242], [1.365, 2.977, 10.33], [5.518, 10.246, 5.833], [4.738, 5.209, 24.332], [2.844, 10.579, 16.681], [7.222, 10.458, 22.564], [8.697, 3.459, 23.951], [1.658, 6.856, 19.58], [5.722, 8.753, 20.734], [2.615, 2.76, 16.581], [1.972, 3.455, 22.566], [4.74, 8.707, 24.329], [7.219, 3.46, 22.569], [9.944, 3.467, 22.364], [4.74, 1.708, 24.329], [5.928, 5.116, 20.708], [6.107, 5.209, 22.859], [4.697, 10.46, 22.372], [2.29, 6.476, 14.848], [5.972, 6.548, 18.568], [1.972, 6.955, 22.568], [2.298, 1.703, 24.379], [9.992, 1.71, 24.318], [3.245, 0.255, 19.301], [0.859, 5.206, 22.851], [2.627, 2.906, 19.545], [7.552, 8.71, 24.38], [2.297, 5.203, 24.381], [5.596, 1.862, 20.674], [5.081, 4.69, 13.389], [8.674, 4.17, 19.838], [6.616, 6.962, 16.716], [0.862, 8.704, 22.848], [4.694, 6.961, 22.373], [3.44, 7.974, 19.086], [8.735, 9.925, 19.264], [0.642, 10.449, 18.359], [10.406, 10.268, 20.242], [4.978, 8.308, 16.267], [3.991, 9.365, 17.633], [0.862, 1.705, 22.848], [7.553, 1.708, 24.379], [7.985, 8.349, 16.841], [2.103, 5.858, 17.711], [1.982, 1.587, 18.136], [4.948, 6.931, 20.199], [2.298, 8.706, 24.379], [0.273, 7.49, 18.163], [7.221, 6.958, 22.569], [1.975, 10.456, 22.562], [4.194, 3.733, 20.359], [0.798, 5.295, 20.564], [7.376, 2.626, 17.999], [9.99, 5.211, 24.325], [10.459, 3.534, 20.068], [9.992, 8.707, 24.32], [8.698, 6.957, 23.952], [4.692, 3.464, 22.374], [9.945, 6.959, 22.363], [7.55, 5.208, 24.382], [3.443, 3.454, 23.958], [8.698, 10.457, 23.949], [6.109, 1.708, 22.857], [9.948, 10.459, 22.363], [3.444, 10.454, 23.955], [0.495, 1.625, 20.722], [9.785, 9.173, 17.378], [5.01, 3.846, 18.558], [4.896, 10.59, 20.286], [3.444, 6.954, 23.958], [6.11, 8.709, 22.857], [7.03, 4.447, 18.784], [10.555, 8.419, 15.691], [5.657, 10.284, 18.351], [0.872, 6.639, 16.247], [5.007, 5.333, 16.032], [0.271, 2.758, 18.253], [6.706, 6.468, 14.678], [7.762, 5.316, 17.171], [4.2, 7.543, 13.789], [8.888, 0.338, 16.462], [6.43, 2.96, 12.949], [7.533, 4.177, 11.786], [7.51, 0.64, 18.035], [2.899, 1.361, 14.386], [3.365, 5.627, 20.229], [3.553, 4.462, 17.213], [0.062, 8.442, 12.499], [8.403, 9.436, 14.344], [9.106, 3.154, 16.146], [1.316, 5.011, 13.678], [0.927, 8.598, 20.656], [6.888, 3.659, 14.856]]}, "run_times": ["melt and quench of 2 cells with the learned potential PET-MAD, 64 runs (162 atoms): 2,210 to 11,181 s each on 4 vCPUs (AMD EPYC, Intel Xeon).", "r²SCAN relaxation, 127 runs (162 atoms): 112 to 1,257 s each on 16 vCPUs (AMD EPYC, Intel Xeon).", "HSE06 single point, 4 runs (162 atoms): 539 to 985 s each on 16 vCPUs (AMD EPYC, Intel Xeon)."]}